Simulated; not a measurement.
{"formula": "Cs4TlSbCl12", "space_group": "I4_1/amd", "property": "surface energy and band edges", "of": {"face": "(1 0 1)", "terminations": ["Cl (out of SbCl3), with half a plane of Cl at 1.14 Å, 2 Cs at 1.35 Å, TlCl3 (out of TlCl4) at 2.26 Å and Cs2Cl2 at 3.45 Å beneath it as cut", "Cl (out of TlCl4), with half a plane of Cl at 1.09 Å, SbCl2 (out of SbCl3) at 2.16 Å and Cl at 2.33 Å beneath it as cut"]}, "method": {"name": "r²SCAN+rVV10 on a slab, with HSE06 for the band edges that are marked so", "program": "dft", "known_error": "In our tests on ten faces, ionisation energies were on average 0.4 eV off in HSE06 and 0.8 in r²SCAN, and up to 1.1 and 1.7 too low (MgO), and seven faces' affinities 0.3 and 0.4 eV off on average, and up to 0.9 and 1.2; the surface energy is untested."}, "notes": ["The band edges are the crystal's own, and leave out the face's states in the gap, which either side may hold.", "The cut isn't flat, but goes round some atoms.", "The cut breaks 20.2 Cs–Cl (3.48 to 3.81 Å) bonds per nm², for the two new faces together.", "The slab's two sides differ, so its energy and stress are their means, and any pair of numbers is in the order of the terminations.", "The slab is bare and stoichiometric. A learned potential (PET-OMat) chose its cut and starting positions, from which r²SCAN+rVV10 relaxed it, with its middle held. A reconstruction may have been missed.", "The remaining notes are on the crystal's structure and ground state.", "The gap of a halide in r²SCAN+rVV10 is typically 25 to 35% too narrow, by our tests."], "caution": "The crystal's structure or ground state is in some doubt; see the notes after the results.", "structure": {"origin_choice": 2, "cell": {"a": 10.295, "c": 20.681}, "sites": [["Cs", "16f", 0.2282, 0, 0], ["Tl", "4a", 0, 0.75, 0.125], ["Sb", "4b", 0, 0.25, 0.375], ["Cl", "8e", 0, 0.25, 0.2591], ["Cl", "8e", 0, 0.25, 0.7494], ["Cl", "16h", 0, -0.0036, 0.871], ["Cl", "16h", 0, 0.0173, 0.3762]], "relaxed_in": "r²SCAN+rVV10", "starting_structure": "a calculated one from the Materials Project", "slab": {"atoms": 108, "thickness_A": 27.6, "surface_cell": {"a": 10.29, "b": 12.65, "gamma": 114.0}}}, "values": {"mean_surface_energy_J_per_m2": 0.23, "ionisation_energy_eV": [6.84, 7.04], "electron_affinity_eV": [5.63, 5.84], "ionisation_energy_hse06_eV": [7.31, 7.49], "electron_affinity_hse06_eV": [5.38, 5.57], "filled_surface_states_above_valence_top_eV": 0.13, "mean_tensile_surface_stress_averaged_over_directions_N_per_m": 0.0, "outer_atoms_move_out_from_slab_middle_A": [{"Cl": -0.01}, {"Cl": -0.02}]}, "ground_state": {"method": "r²SCAN+rVV10", "program": "dft", "energy_above_hull_meV_per_atom": 0, "magnetic_order": "none"}, "notes_on_the_results": {"notes": ["The values leave out spin–orbit coupling, which takes the crystal's gap from 1.20 to 1.20 eV, and can move both band edges.", "Another cut of this face gives 0.31 J/m².", "The remaining notes are on the crystal's structure and ground state.", "Learned potentials relaxed some other structures of this formula and put them higher, and DFT didn't calculate them, so one may still be lower."]}, "run_times": {"this_property": ["The learned potential PET-OMat, first guess at the structure, which DFT may not use (36 atoms): 12 s on 4 vCPUs (AMD EPYC).", "The learned potential PET-OMat, screening and relaxations of candidate slabs, 4 runs: from 67 s (at most 128 atoms, 1 face) to 10 min (at most 128 atoms, 12 faces) on 16 vCPUs, summing to 19 min.", "r²SCAN+rVV10 relaxation in a fixed cell, 10 runs (cell with vacuum): from 51 s (72 atoms, 4 k-points, 5 steps) to 3.2 min (108 atoms, 6 k-points, 5 steps) on 16 vCPUs, summing to 16 min.", "r²SCAN+rVV10 single point, 18 runs: from 15 s (36 atoms, 20 k-points) to 2.5 min (108 atoms, 6 k-points, cell with vacuum) on 16 vCPUs, summing to 16 min.", "r²SCAN+rVV10 single point, 2 runs (36 atoms): 17 s (12 k-points) and 42 s (16 k-points) on 4 vCPUs.", "r²SCAN+rVV10 single point with band energies, 6 runs: from 11 s (36 atoms, 16 k-points, bands at 1 k-point) to 6.0 min (108 atoms, 6 k-points, bands at 12 k-points, cell with vacuum) on 16 vCPUs (AMD EPYC), summing to 17 min.", "r²SCAN+rVV10 single point with band energies (36 atoms, 9 k-points, bands at 1 k-point): 9 s on 4 vCPUs (AMD EPYC).", "HSE06 single point (36 atoms, 9 k-points): 20 s on 32 vCPUs (AMD EPYC).", "HSE06 single point, 4 runs (72 atoms, cell with vacuum): from 44 s (1 k-point) to 3.7 min (4 k-points) on 16 vCPUs (AMD EPYC), summing to 7.4 min.", "Together these used 20 vCPU-hours.", "These runs were for 5 cuts of its faces together."]}}